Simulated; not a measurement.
{"material": "amorphous Sn₀.₈Al₀.₂O₁.₉ on 4H-SiC", "family": "amorphous insulators on GaN and silicon carbide", "design": {"channel": "4H-SiC", "host": "Sn", "guest": "Al", "share": 0.2, "nitrogen": 0}, "what": "one periodic stack of amorphous Sn₀.₈Al₀.₂O₁.₉ and 4H-SiC(0001), with two interfaces", "formula": "Al8Sn32C120H24O88Si120", "method": "Quenched from the melt with the learned potential PET-MAD, and partly relaxed in r²SCAN with the channel's inner planes held. The barriers use this stack's line-up, HSE06 edges for the channel, and dielectric-dependent PBE0 edges for the vibrating glass. The channel is two mirrored halves, whose backs are capped with hydrogen and face each other across a gap.", "check_against_measurements": {"summary": "Barriers for holes were compared with 18 photoemission values from three groups, mostly of simple oxides on GaN. A change of insulator within one group's values was 0.63 eV off, against 1.03 eV for predicting no change, but among the metal oxides alone it was hardly better than predicting no change. Barriers for electrons failed the same check (1.6 eV off, no better than no change), and oxynitrides, the interface's own dipole and the other properties are unchecked.", "properties": {"barrier for holes": {"bar": "missed, with an error in a change of 0.63 eV, where 0.5 was allowed and predicting no change gives 1.03", "least_change_taken_as_resolved": "0.65 eV"}}, "failed": {"barrier for electrons": "an error in a change of 1.63 eV, against a bar of 0.50 and 1.60 for predicting no change"}}, "known_limit": "Against 12 measured cases on GaN and SiC, ten of this method's conduction edges were within about 0.8 eV, as often high as low. MgO's was about 3 eV too low, and that of an oxide of Al and Ti 1.5 eV too high. So a change in the barrier for electrons between insulators was no better than predicting none.", "caveats": ["By our own rule, a cell is partly crystallised if its cations' strongest Bragg peak is over half a perfect crystal's. Glassy ones have 0.15 to 0.4 of it, and some lie between.", "The hybrid's gaps of these glasses can miss those of real films by about 2 eV either way. Silica's is 9.9 eV against a measured 8.9 (Afanas'ev and Stesmans, 2000), and MgO's barriers on GaN are 2.3 eV for holes and 0.1 for electrons, against a measured 1.2 and 2.8 (Supardan and colleagues, 2019)."], "quench_ps": 13.8, "partly_crystallised": false, "strongest_bragg_peak_of_the_cations": 0.29, "barriers_ev": {"electrons": -1.202, "holes": 1.519}, "r2scan_gap_at_one_k_point_ev": 1.735, "largest_force_left_ev_angstrom": 0.07, "structure_from_learned_potential": {"lattice_angstrom": [[9.228, 5.328, 0.0], [-9.228, 5.328, 0.0], [0.0, 0.0, 48.168]], "sites_fractional": [["Si", 0.0003, 0.5055, 0.5684], ["Si", 0.1649, 0.836, 0.5696], ["Si", 1.0, 0.0037, 0.5694], ["Si", 0.1652, 0.3359, 0.5688], ["Si", 0.332, 0.6721, 0.5687], ["Si", 0.3323, 0.1719, 0.5697], ["Si", 0.5015, 0.5032, 0.5703], ["Si", 0.6656, 0.8357, 0.5682], ["Si", 0.5, 0.0058, 0.5695], ["Si", 0.6659, 0.3347, 0.5693], ["Si", 0.8297, 0.6687, 0.5706], ["Si", 0.8328, 0.1694, 0.5679], ["C", 0.166, 0.6704, 0.5554], ["C", 0.3328, 0.0038, 0.5567], ["C", 0.1654, 0.1695, 0.5558], ["C", 0.3334, 0.5033, 0.5569], ["C", 0.5001, 0.8379, 0.5561], ["C", 0.4998, 0.3366, 0.5562], ["C", 0.6653, 0.6694, 0.5561], ["C", 0.8327, 0.0018, 0.5559], ["C", 0.6662, 0.1685, 0.5556], ["C", 0.8325, 0.5035, 0.5564], ["C", 0.9977, 0.8355, 0.5568], ["C", 0.9993, 0.3369, 0.5558], ["Si", 0.1664, 0.6673, 0.5166], ["Si", 0.3333, 0.0008, 0.5172], ["Si", 0.1666, 0.167, 0.5168], ["Si", 0.3335, 0.5004, 0.5172], ["Si", 0.5, 0.8342, 0.5167], ["Si", 0.4999, 0.334, 0.5171], ["Si", 0.6664, 0.6668, 0.5169], ["Si", 0.8332, 1.0, 0.5166], ["Si", 0.6662, 0.1668, 0.5166], ["Si", 0.8331, 0.5009, 0.5171], ["Si", 0.9994, 0.8335, 0.5173], ["Si", 0.9999, 0.334, 0.5166], ["C", 0.1667, 0.5, 0.5037], ["C", 0.3333, 0.8333, 0.5037], ["C", 0.1667, 1.0, 0.5037], ["C", 0.3333, 0.3333, 0.5037], ["C", 0.5, 0.6667, 0.5037], ["C", 0.5, 0.1667, 0.5037], ["C", 0.6667, 0.5, 0.5037], ["C", 0.8333, 0.8333, 0.5037], ["C", 0.6667, 1.0, 0.5037], ["C", 0.8333, 0.3333, 0.5037], ["C", 0.0, 0.6667, 0.5037], ["C", 0.0, 0.1667, 0.5037], ["Si", 0.1667, 0.5, 0.4644], ["Si", 0.3333, 0.8333, 0.4644], ["Si", 0.1667, 1.0, 0.4644], ["Si", 0.3333, 0.3333, 0.4644], ["Si", 0.5, 0.6667, 0.4644], ["Si", 0.5, 0.1667, 0.4644], ["Si", 0.6667, 0.5, 0.4644], ["Si", 0.8333, 0.8333, 0.4644], ["Si", 0.6667, 1.0, 0.4644], ["Si", 0.8333, 0.3333, 0.4644], ["Si", 0.0, 0.6667, 0.4644], ["Si", 0.0, 0.1667, 0.4644], ["C", 0.1667, 0.6667, 0.4513], ["C", 0.3333, 0.0, 0.4513], ["C", 0.1667, 0.1667, 0.4513], ["C", 0.3333, 0.5, 0.4513], ["C", 0.5, 0.8333, 0.4513], ["C", 0.5, 0.3333, 0.4513], ["C", 0.6667, 0.6667, 0.4513], ["C", 0.8333, 0.0, 0.4513], ["C", 0.6667, 0.1667, 0.4513], ["C", 0.8333, 0.5, 0.4513], ["C", 0.0, 0.8333, 0.4513], ["C", 0.0, 0.3333, 0.4513], ["Si", 0.1667, 0.6667, 0.4121], ["Si", 0.3333, 0.0, 0.4121], ["Si", 0.1667, 0.1667, 0.4121], ["Si", 0.3333, 0.5, 0.4121], ["Si", 0.5, 0.8333, 0.4121], ["Si", 0.5, 0.3333, 0.4121], ["Si", 0.6667, 0.6667, 0.4121], ["Si", 0.8333, 0.0, 0.4121], ["Si", 0.6667, 0.1667, 0.4121], ["Si", 0.8333, 0.5, 0.4121], ["Si", 0.0, 0.8333, 0.4121], ["Si", 0.0, 0.3333, 0.4121], ["C", 1.0, 0.5, 0.3992], ["C", 0.1667, 0.8333, 0.3992], ["C", 0.0, 0.0, 0.3992], ["C", 0.1667, 0.3333, 0.3992], ["C", 0.3333, 0.6667, 0.3992], ["C", 0.3333, 0.1667, 0.3992], ["C", 0.5, 0.5, 0.3992], ["C", 0.6667, 0.8333, 0.3992], ["C", 0.5, 1.0, 0.3992], ["C", 0.6667, 0.3333, 0.3992], ["C", 0.8333, 0.6667, 0.3992], ["C", 0.8333, 0.1667, 0.3992], ["Si", 1.0, 0.5, 0.3598], ["Si", 0.1667, 0.8333, 0.3598], ["Si", 0.0, 0.0, 0.3598], ["Si", 0.1667, 0.3333, 0.3598], ["Si", 0.3333, 0.6667, 0.3598], ["Si", 0.3333, 0.1667, 0.3598], ["Si", 0.5, 0.5, 0.3598], ["Si", 0.6667, 0.8333, 0.3598], ["Si", 0.5, 1.0, 0.3598], ["Si", 0.6667, 0.3333, 0.3598], ["Si", 0.8333, 0.6667, 0.3598], ["Si", 0.8333, 0.1667, 0.3598], ["C", 0.1667, 0.6667, 0.3467], ["C", 0.3333, 0.0, 0.3467], ["C", 0.1667, 0.1667, 0.3467], ["C", 0.3333, 0.5, 0.3467], ["C", 0.5, 0.8333, 0.3467], ["C", 0.5, 0.3333, 0.3467], ["C", 0.6667, 0.6667, 0.3467], ["C", 0.8333, 0.0, 0.3467], ["C", 0.6667, 0.1667, 0.3467], ["C", 0.8333, 0.5, 0.3467], ["C", 0.0, 0.8333, 0.3467], ["C", 0.0, 0.3333, 0.3467], ["H", 0.1667, 0.6667, 0.3245], ["H", 0.3333, 0.0, 0.3245], ["H", 0.1667, 0.1667, 0.3245], ["H", 0.3333, 0.5, 0.3245], ["H", 0.5, 0.8333, 0.3245], ["H", 0.5, 0.3333, 0.3245], ["H", 0.6667, 0.6667, 0.3245], ["H", 0.8333, 0.0, 0.3245], ["H", 0.6667, 0.1667, 0.3245], ["H", 0.8333, 0.5, 0.3245], ["H", 0.0, 0.8333, 0.3245], ["H", 0.0, 0.3333, 0.3245], ["Si", 0.0011, 0.497, 0.9992], ["Si", 0.165, 0.8315, 0.0], ["Si", 0.9973, 0.9997, 0.0009], ["Si", 0.1687, 0.3372, 0.9998], ["Si", 0.3339, 0.6679, 0.9999], ["Si", 0.3319, 0.1638, 0.0012], ["Si", 0.5025, 0.5002, 0.9993], ["Si", 0.6668, 0.8347, 0.0001], ["Si", 0.4952, 0.9965, 0.0], ["Si", 0.6615, 0.3286, 0.0008], ["Si", 0.8305, 0.6691, 0.9988], ["Si", 0.833, 0.1682, 0.9999], ["C", 0.165, 0.6651, 0.0127], ["C", 0.3306, 0.9972, 0.0139], ["C", 0.166, 0.1674, 0.0127], ["C", 0.3361, 0.5024, 0.0127], ["C", 0.4993, 0.8334, 0.0129], ["C", 0.498, 0.3316, 0.0135], ["C", 0.6664, 0.6676, 0.0133], ["C", 0.8328, 0.0015, 0.0133], ["C", 0.6632, 0.1637, 0.013], ["C", 0.8321, 0.4993, 0.0112], ["C", 0.9988, 0.8323, 0.0128], ["C", 0.0001, 0.3332, 0.0135], ["Si", 0.1662, 0.6661, 0.052], ["Si", 0.3329, 0.9993, 0.0526], ["Si", 0.1664, 0.1669, 0.0522], ["Si", 0.3341, 0.5008, 0.0519], ["Si", 0.4998, 0.8332, 0.0521], ["Si", 0.4997, 0.3331, 0.0524], ["Si", 0.6666, 0.6669, 0.0521], ["Si", 0.8333, 0.0004, 0.0523], ["Si", 0.6659, 0.1659, 0.0522], ["Si", 0.8333, 0.5001, 0.0516], ["Si", 0.9996, 0.8328, 0.0521], ["Si", 0.0002, 0.3334, 0.0522], ["C", 0.1667, 0.5, 0.0652], ["C", 0.3333, 0.8333, 0.0652], ["C", 0.1667, 1.0, 0.0652], ["C", 0.3333, 0.3333, 0.0652], ["C", 0.5, 0.6667, 0.0652], ["C", 0.5, 0.1667, 0.0652], ["C", 0.6667, 0.5, 0.0652], ["C", 0.8333, 0.8333, 0.0652], ["C", 0.6667, 1.0, 0.0652], ["C", 0.8333, 0.3333, 0.0652], ["C", 0.0, 0.6667, 0.0652], ["C", 0.0, 0.1667, 0.0652], ["Si", 0.1667, 0.5, 0.1045], ["Si", 0.3333, 0.8333, 0.1045], ["Si", 0.1667, 1.0, 0.1045], ["Si", 0.3333, 0.3333, 0.1045], ["Si", 0.5, 0.6667, 0.1045], ["Si", 0.5, 0.1667, 0.1045], ["Si", 0.6667, 0.5, 0.1045], ["Si", 0.8333, 0.8333, 0.1045], ["Si", 0.6667, 1.0, 0.1045], ["Si", 0.8333, 0.3333, 0.1045], ["Si", 0.0, 0.6667, 0.1045], ["Si", 0.0, 0.1667, 0.1045], ["C", 0.1667, 0.6667, 0.1176], ["C", 0.3333, 0.0, 0.1176], ["C", 0.1667, 0.1667, 0.1176], ["C", 0.3333, 0.5, 0.1176], ["C", 0.5, 0.8333, 0.1176], ["C", 0.5, 0.3333, 0.1176], ["C", 0.6667, 0.6667, 0.1176], ["C", 0.8333, 0.0, 0.1176], ["C", 0.6667, 0.1667, 0.1176], ["C", 0.8333, 0.5, 0.1176], ["C", 0.0, 0.8333, 0.1176], ["C", 0.0, 0.3333, 0.1176], ["Si", 0.1667, 0.6667, 0.1568], ["Si", 0.3333, 0.0, 0.1568], ["Si", 0.1667, 0.1667, 0.1568], ["Si", 0.3333, 0.5, 0.1568], ["Si", 0.5, 0.8333, 0.1568], ["Si", 0.5, 0.3333, 0.1568], ["Si", 0.6667, 0.6667, 0.1568], ["Si", 0.8333, 0.0, 0.1568], ["Si", 0.6667, 0.1667, 0.1568], ["Si", 0.8333, 0.5, 0.1568], ["Si", 0.0, 0.8333, 0.1568], ["Si", 0.0, 0.3333, 0.1568], ["C", 1.0, 0.5, 0.1698], ["C", 0.1667, 0.8333, 0.1698], ["C", 0.0, 0.0, 0.1698], ["C", 0.1667, 0.3333, 0.1698], ["C", 0.3333, 0.6667, 0.1698], ["C", 0.3333, 0.1667, 0.1698], ["C", 0.5, 0.5, 0.1698], ["C", 0.6667, 0.8333, 0.1698], ["C", 0.5, 1.0, 0.1698], ["C", 0.6667, 0.3333, 0.1698], ["C", 0.8333, 0.6667, 0.1698], ["C", 0.8333, 0.1667, 0.1698], ["Si", 1.0, 0.5, 0.2091], ["Si", 0.1667, 0.8333, 0.2091], ["Si", 0.0, 0.0, 0.2091], ["Si", 0.1667, 0.3333, 0.2091], ["Si", 0.3333, 0.6667, 0.2091], ["Si", 0.3333, 0.1667, 0.2091], ["Si", 0.5, 0.5, 0.2091], ["Si", 0.6667, 0.8333, 0.2091], ["Si", 0.5, 1.0, 0.2091], ["Si", 0.6667, 0.3333, 0.2091], ["Si", 0.8333, 0.6667, 0.2091], ["Si", 0.8333, 0.1667, 0.2091], ["C", 0.1667, 0.6667, 0.2222], ["C", 0.3333, 0.0, 0.2222], ["C", 0.1667, 0.1667, 0.2222], ["C", 0.3333, 0.5, 0.2222], ["C", 0.5, 0.8333, 0.2222], ["C", 0.5, 0.3333, 0.2222], ["C", 0.6667, 0.6667, 0.2222], ["C", 0.8333, 0.0, 0.2222], ["C", 0.6667, 0.1667, 0.2222], ["C", 0.8333, 0.5, 0.2222], ["C", 0.0, 0.8333, 0.2222], ["C", 0.0, 0.3333, 0.2222], ["H", 0.1667, 0.6667, 0.2444], ["H", 0.3333, 0.0, 0.2444], ["H", 0.1667, 0.1667, 0.2444], ["H", 0.3333, 0.5, 0.2444], ["H", 0.5, 0.8333, 0.2444], ["H", 0.5, 0.3333, 0.2444], ["H", 0.6667, 0.6667, 0.2444], ["H", 0.8333, 0.0, 0.2444], ["H", 0.6667, 0.1667, 0.2444], ["H", 0.8333, 0.5, 0.2444], ["H", 0.0, 0.8333, 0.2444], ["H", 0.0, 0.3333, 0.2444], ["O", 0.5028, 0.1743, 0.7639], ["Sn", 0.0065, 0.6136, 0.6969], ["O", 0.7457, 0.1739, 0.7458], ["O", 0.7488, 0.4575, 0.7779], ["O", 0.3897, 0.7229, 0.7484], ["O", 0.9814, 0.9215, 0.9156], ["O", 0.2382, 0.0056, 0.7124], ["Sn", 0.2373, 0.7658, 0.8223], ["Sn", 0.4872, 0.1553, 0.9396], ["O", 0.7023, 0.149, 0.8126], ["Sn", 0.0964, 0.2401, 0.7532], ["O", 0.5129, 0.4938, 0.9661], ["Sn", 0.3813, 0.6933, 0.8889], ["O", 0.0195, 0.3796, 0.7569], ["Sn", 0.213, 0.1679, 0.6928], ["O", 0.1805, 0.2884, 0.8182], ["Sn", 0.1514, 0.9918, 0.942], ["O", 0.83, 0.175, 0.9665], ["Sn", 0.0837, 0.8793, 0.7409], ["Sn", 0.4648, 0.6966, 0.7852], ["Sn", 0.1826, 0.4924, 0.9396], ["O", 0.4899, 0.3214, 0.9184], ["O", 0.8083, 0.8305, 0.6505], ["Sn", 0.0003, 0.1312, 0.9049], ["O", 0.1584, 0.5177, 0.6463], ["Sn", 0.65, 0.7539, 0.8376], ["O", 0.3315, 0.6926, 0.6024], ["O", 0.0523, 0.1507, 0.7155], ["O", 0.5244, 0.2599, 0.656], ["O", 0.7899, 0.0025, 0.9119], ["O", 0.1947, 0.1245, 0.7607], ["O", 0.3296, 0.149, 0.9671], ["Al", 0.4592, 0.4772, 0.7324], ["O", 0.8112, 0.4715, 0.9224], ["O", 0.4628, 0.6081, 0.7062], ["O", 0.0045, 0.3209, 0.9189], ["Al", 0.8069, 0.7665, 0.686], ["O", 0.4544, 0.3289, 0.8039], ["Sn", 0.3292, 0.1099, 0.7895], ["O", 0.0073, 0.4857, 0.9649], ["O", 0.3266, 0.179, 0.6032], ["O", 0.8239, 0.437, 0.7061], ["O", 0.3151, 0.9788, 0.9231], ["O", 0.73, 0.6475, 0.8151], ["O", 0.5911, 0.0249, 0.8667], ["O", 0.3967, 0.3255, 0.7074], ["O", 0.2733, 0.7015, 0.8577], ["O", 0.6652, 0.8403, 0.6035], ["Sn", 0.6603, 0.6357, 0.6312], ["Sn", 0.6588, 0.5047, 0.9377], ["Al", 0.0425, 0.1117, 0.8169], ["O", 0.9534, 0.776, 0.7052], ["O", 0.5082, 0.0111, 0.6041], ["O", 0.171, 0.5559, 0.7014], ["Sn", 0.3166, 0.5482, 0.674], ["O", 0.5067, 0.5095, 0.6041], ["Al", 0.3356, 0.8268, 0.9414], ["O", 0.8264, 0.3223, 0.6505], ["O", 0.6672, 0.3277, 0.6024], ["O", 0.9249, 0.8164, 0.7674], ["O", 0.6682, 0.8456, 0.9667], ["O", 0.5582, 0.8551, 0.8172], ["O", 0.3218, 0.497, 0.9086], ["O", 0.6421, 0.8777, 0.7644], ["O", 0.1538, 0.3303, 0.6031], ["Sn", 0.7511, 0.082, 0.7794], ["O", 0.4581, 0.5808, 0.8205], ["O", 0.2816, 0.4299, 0.7465], ["Sn", 0.8368, 0.3199, 0.9392], ["O", 0.8181, 0.6674, 0.6042], ["O", 0.5806, 0.7538, 0.8747], ["O", 0.9996, 0.0188, 0.6036], ["O", 0.3266, 0.677, 0.9658], ["Al", 0.6185, 0.4942, 0.7903], ["O", 0.1696, 0.0561, 0.6584], ["Sn", 0.3252, 0.3186, 0.8937], ["O", 0.1598, 0.8334, 0.6031], ["Sn", 0.8353, 0.0025, 0.6297], ["O", 0.1244, 0.2059, 0.8729], ["O", 0.9516, 0.1164, 0.7851], ["O", 0.035, 0.7082, 0.8257], ["Sn", 0.5695, 0.8192, 0.7228], ["O", 0.9917, 0.9905, 0.9667], ["O", 0.2669, 0.9239, 0.7642], ["Al", 0.5618, 0.017, 0.8317], ["O", 0.1355, 0.0111, 0.813], ["O", 0.1922, 0.1856, 0.9245], ["O", 0.2555, 0.6453, 0.7933], ["O", 0.1714, 0.8348, 0.9655], ["O", 0.5788, 0.2133, 0.712], ["O", 0.6544, 0.1586, 0.9201], ["Sn", 0.9454, 0.8061, 0.8073], ["O", 0.5397, 0.5718, 0.7672], ["Sn", 0.9913, 0.3466, 0.629], ["Sn", 0.7933, 0.8391, 0.9376], ["O", 0.4754, 0.9202, 0.7082], ["O", 0.9987, 0.1775, 0.6467], ["O", 0.2749, 0.3479, 0.6621], ["O", 0.6506, 0.3164, 0.966], ["O", 0.6709, 0.6648, 0.9166], ["O", 0.6313, 0.483, 0.7274], ["O", 0.6599, 0.0124, 0.646], ["O", 0.1781, 0.35, 0.9665], ["Sn", 0.1941, 0.1964, 0.6297], ["O", 0.2181, 0.6699, 0.9187], ["O", 0.4292, 0.3902, 0.86], ["O", 0.3268, 0.8026, 0.654], ["O", 0.9977, 0.662, 0.658], ["O", 0.4833, 0.8565, 0.917], ["O", 0.0846, 0.6815, 0.7361], ["Sn", 0.1847, 0.5651, 0.7454], ["O", 0.0131, 0.5112, 0.6026], ["O", 0.8213, 0.6776, 0.9648], ["O", 0.4984, 0.6715, 0.6488], ["O", 0.4741, 0.9863, 0.9658], ["O", 0.8378, 0.1701, 0.6023], ["O", 0.8722, 0.9267, 0.8296], ["Al", 0.3606, 0.3882, 0.8268], ["Sn", 0.4861, 0.8353, 0.6294], ["Sn", 0.1473, 0.6943, 0.6312], ["O", 0.7478, 0.8585, 0.7063], ["Sn", 0.6064, 0.3832, 0.6897], ["O", 0.3853, 0.9819, 0.8194], ["Sn", 0.4238, 0.0383, 0.731], ["Sn", 0.7135, 0.3448, 0.7441], ["O", 0.6929, 0.5812, 0.67], ["Sn", 0.6355, 0.1945, 0.634], ["Al", 0.6299, 0.0051, 0.8999]]}, "structure_after_r2scan": {"lattice_angstrom": [[9.228, 5.328, 0.0], [-9.228, 5.328, 0.0], [0.0, 0.0, 48.168]], "sites_fractional": [["Si", 0.0012, 0.5023, 0.5682], ["Si", 0.165, 0.8329, 0.5694], ["Si", 0.0005, 0.0007, 0.5689], ["Si", 0.1659, 0.3328, 0.5686], ["Si", 0.3326, 0.6694, 0.5684], ["Si", 0.3331, 0.1689, 0.5693], ["Si", 0.5018, 0.5003, 0.5699], ["Si", 0.6661, 0.8328, 0.568], ["Si", 0.5008, 0.0029, 0.5691], ["Si", 0.6667, 0.3326, 0.569], ["Si", 0.8306, 0.6658, 0.57], ["Si", 0.8331, 0.1667, 0.5678], ["C", 0.1665, 0.6678, 0.5553], ["C", 0.3332, 0.0009, 0.5567], ["C", 0.1661, 0.167, 0.5557], ["C", 0.3336, 0.5008, 0.5569], ["C", 0.5007, 0.8353, 0.5561], ["C", 0.5004, 0.3342, 0.5561], ["C", 0.6658, 0.6671, 0.5559], ["C", 0.833, 0.9995, 0.556], ["C", 0.6669, 0.1664, 0.5556], ["C", 0.8336, 0.5011, 0.5563], ["C", 0.9985, 0.8333, 0.5566], ["C", 0.9998, 0.334, 0.5558], ["Si", 0.1664, 0.6669, 0.5165], ["Si", 0.3334, 0.0003, 0.5171], ["Si", 0.1667, 0.1666, 0.5167], ["Si", 0.3335, 0.4999, 0.5171], ["Si", 0.5001, 0.8338, 0.5167], ["Si", 0.5, 0.3336, 0.517], ["Si", 0.6665, 0.6664, 0.5168], ["Si", 0.8332, 0.9996, 0.5166], ["Si", 0.6664, 0.1665, 0.5166], ["Si", 0.8333, 0.5004, 0.517], ["Si", 0.9996, 0.8331, 0.5171], ["Si", 0.9999, 0.3335, 0.5166], ["C", 0.1667, 0.5, 0.5037], ["C", 0.3333, 0.8333, 0.5037], ["C", 0.1667, 1.0, 0.5037], ["C", 0.3333, 0.3333, 0.5037], ["C", 0.5, 0.6667, 0.5037], ["C", 0.5, 0.1667, 0.5037], ["C", 0.6667, 0.5, 0.5037], ["C", 0.8333, 0.8333, 0.5037], ["C", 0.6667, 1.0, 0.5037], ["C", 0.8333, 0.3333, 0.5037], ["C", 0.0, 0.6667, 0.5037], ["C", 0.0, 0.1667, 0.5037], ["Si", 0.1667, 0.5, 0.4644], ["Si", 0.3333, 0.8333, 0.4644], ["Si", 0.1667, 1.0, 0.4644], ["Si", 0.3333, 0.3333, 0.4644], ["Si", 0.5, 0.6667, 0.4644], ["Si", 0.5, 0.1667, 0.4644], ["Si", 0.6667, 0.5, 0.4644], ["Si", 0.8333, 0.8333, 0.4644], ["Si", 0.6667, 1.0, 0.4644], ["Si", 0.8333, 0.3333, 0.4644], ["Si", 0.0, 0.6667, 0.4644], ["Si", 0.0, 0.1667, 0.4644], ["C", 0.1667, 0.6667, 0.4513], ["C", 0.3333, 0.0, 0.4513], ["C", 0.1667, 0.1667, 0.4513], ["C", 0.3333, 0.5, 0.4513], ["C", 0.5, 0.8333, 0.4513], ["C", 0.5, 0.3333, 0.4513], ["C", 0.6667, 0.6667, 0.4513], ["C", 0.8333, 0.0, 0.4513], ["C", 0.6667, 0.1667, 0.4513], ["C", 0.8333, 0.5, 0.4513], ["C", 0.0, 0.8333, 0.4513], ["C", 0.0, 0.3333, 0.4513], ["Si", 0.1667, 0.6667, 0.4121], ["Si", 0.3333, 0.0, 0.4121], ["Si", 0.1667, 0.1667, 0.4121], ["Si", 0.3333, 0.5, 0.4121], ["Si", 0.5, 0.8333, 0.4121], ["Si", 0.5, 0.3333, 0.4121], ["Si", 0.6667, 0.6667, 0.4121], ["Si", 0.8333, 0.0, 0.4121], ["Si", 0.6667, 0.1667, 0.4121], ["Si", 0.8333, 0.5, 0.4121], ["Si", 0.0, 0.8333, 0.4121], ["Si", 0.0, 0.3333, 0.4121], ["C", 1.0, 0.5, 0.3992], ["C", 0.1667, 0.8333, 0.3992], ["C", 0.0, 0.0, 0.3992], ["C", 0.1667, 0.3333, 0.3992], ["C", 0.3333, 0.6667, 0.3992], ["C", 0.3333, 0.1667, 0.3992], ["C", 0.5, 0.5, 0.3992], ["C", 0.6667, 0.8333, 0.3992], ["C", 0.5, 1.0, 0.3992], ["C", 0.6667, 0.3333, 0.3992], ["C", 0.8333, 0.6667, 0.3992], ["C", 0.8333, 0.1667, 0.3992], ["Si", 1.0, 0.5, 0.3598], ["Si", 0.1667, 0.8333, 0.3598], ["Si", 0.0, 0.0, 0.3598], ["Si", 0.1667, 0.3333, 0.3598], ["Si", 0.3333, 0.6667, 0.3598], ["Si", 0.3333, 0.1667, 0.3598], ["Si", 0.5, 0.5, 0.3598], ["Si", 0.6667, 0.8333, 0.3598], ["Si", 0.5, 1.0, 0.3598], ["Si", 0.6667, 0.3333, 0.3598], ["Si", 0.8333, 0.6667, 0.3598], ["Si", 0.8333, 0.1667, 0.3598], ["C", 0.1667, 0.6667, 0.3467], ["C", 0.3333, 0.0, 0.3467], ["C", 0.1667, 0.1667, 0.3467], ["C", 0.3333, 0.5, 0.3467], ["C", 0.5, 0.8333, 0.3467], ["C", 0.5, 0.3333, 0.3467], ["C", 0.6667, 0.6667, 0.3467], ["C", 0.8333, 0.0, 0.3467], ["C", 0.6667, 0.1667, 0.3467], ["C", 0.8333, 0.5, 0.3467], ["C", 0.0, 0.8333, 0.3467], ["C", 0.0, 0.3333, 0.3467], ["H", 0.1667, 0.6667, 0.3245], ["H", 0.3333, 0.0, 0.3245], ["H", 0.1667, 0.1667, 0.3245], ["H", 0.3333, 0.5, 0.3245], ["H", 0.5, 0.8333, 0.3245], ["H", 0.5, 0.3333, 0.3245], ["H", 0.6667, 0.6667, 0.3245], ["H", 0.8333, 0.0, 0.3245], ["H", 0.6667, 0.1667, 0.3245], ["H", 0.8333, 0.5, 0.3245], ["H", 0.0, 0.8333, 0.3245], ["H", 0.0, 0.3333, 0.3245], ["Si", 0.0021, 0.4966, 0.9992], ["Si", 0.166, 0.8307, 0.0001], ["Si", 0.9982, 0.9991, 0.0009], ["Si", 0.1693, 0.336, 0.9998], ["Si", 0.3349, 0.6671, 1.0], ["Si", 0.3328, 0.1633, 0.0012], ["Si", 0.5032, 0.4994, 0.9992], ["Si", 0.6674, 0.8339, 1.0], ["Si", 0.4965, 0.9957, 0.0001], ["Si", 0.6627, 0.3282, 0.001], ["Si", 0.8317, 0.6682, 0.9992], ["Si", 0.8337, 0.1674, 0.9998], ["C", 0.166, 0.6646, 0.0126], ["C", 0.3317, 0.9967, 0.0138], ["C", 0.1667, 0.1666, 0.0125], ["C", 0.3366, 0.5015, 0.0125], ["C", 0.5001, 0.8326, 0.0128], ["C", 0.4989, 0.331, 0.0133], ["C", 0.667, 0.6668, 0.0132], ["C", 0.8335, 0.0009, 0.0131], ["C", 0.6643, 0.1632, 0.0129], ["C", 0.8331, 0.4987, 0.0111], ["C", 0.9999, 0.832, 0.0127], ["C", 0.0009, 0.3325, 0.0133], ["Si", 0.1663, 0.666, 0.0521], ["Si", 0.333, 0.9992, 0.0525], ["Si", 0.1665, 0.1668, 0.0521], ["Si", 0.3343, 0.5007, 0.0519], ["Si", 0.4999, 0.833, 0.0522], ["Si", 0.4997, 0.3329, 0.0524], ["Si", 0.6666, 0.6667, 0.0521], ["Si", 0.8334, 0.0003, 0.0522], ["Si", 0.6659, 0.1656, 0.0522], ["Si", 0.8334, 0.4999, 0.0517], ["Si", 0.9998, 0.8328, 0.0521], ["Si", 0.0002, 0.3332, 0.0522], ["C", 0.1667, 0.5, 0.0652], ["C", 0.3333, 0.8333, 0.0652], ["C", 0.1667, 1.0, 0.0652], ["C", 0.3333, 0.3333, 0.0652], ["C", 0.5, 0.6667, 0.0652], ["C", 0.5, 0.1667, 0.0652], ["C", 0.6667, 0.5, 0.0652], ["C", 0.8333, 0.8333, 0.0652], ["C", 0.6667, 1.0, 0.0652], ["C", 0.8333, 0.3333, 0.0652], ["C", 0.0, 0.6667, 0.0652], ["C", 0.0, 0.1667, 0.0652], ["Si", 0.1667, 0.5, 0.1045], ["Si", 0.3333, 0.8333, 0.1045], ["Si", 0.1667, 1.0, 0.1045], ["Si", 0.3333, 0.3333, 0.1045], ["Si", 0.5, 0.6667, 0.1045], ["Si", 0.5, 0.1667, 0.1045], ["Si", 0.6667, 0.5, 0.1045], ["Si", 0.8333, 0.8333, 0.1045], ["Si", 0.6667, 1.0, 0.1045], ["Si", 0.8333, 0.3333, 0.1045], ["Si", 0.0, 0.6667, 0.1045], ["Si", 0.0, 0.1667, 0.1045], ["C", 0.1667, 0.6667, 0.1176], ["C", 0.3333, 0.0, 0.1176], ["C", 0.1667, 0.1667, 0.1176], ["C", 0.3333, 0.5, 0.1176], ["C", 0.5, 0.8333, 0.1176], ["C", 0.5, 0.3333, 0.1176], ["C", 0.6667, 0.6667, 0.1176], ["C", 0.8333, 0.0, 0.1176], ["C", 0.6667, 0.1667, 0.1176], ["C", 0.8333, 0.5, 0.1176], ["C", 0.0, 0.8333, 0.1176], ["C", 0.0, 0.3333, 0.1176], ["Si", 0.1667, 0.6667, 0.1568], ["Si", 0.3333, 0.0, 0.1568], ["Si", 0.1667, 0.1667, 0.1568], ["Si", 0.3333, 0.5, 0.1568], ["Si", 0.5, 0.8333, 0.1568], ["Si", 0.5, 0.3333, 0.1568], ["Si", 0.6667, 0.6667, 0.1568], ["Si", 0.8333, 0.0, 0.1568], ["Si", 0.6667, 0.1667, 0.1568], ["Si", 0.8333, 0.5, 0.1568], ["Si", 0.0, 0.8333, 0.1568], ["Si", 0.0, 0.3333, 0.1568], ["C", 1.0, 0.5, 0.1698], ["C", 0.1667, 0.8333, 0.1698], ["C", 0.0, 0.0, 0.1698], ["C", 0.1667, 0.3333, 0.1698], ["C", 0.3333, 0.6667, 0.1698], ["C", 0.3333, 0.1667, 0.1698], ["C", 0.5, 0.5, 0.1698], ["C", 0.6667, 0.8333, 0.1698], ["C", 0.5, 1.0, 0.1698], ["C", 0.6667, 0.3333, 0.1698], ["C", 0.8333, 0.6667, 0.1698], ["C", 0.8333, 0.1667, 0.1698], ["Si", 1.0, 0.5, 0.2091], ["Si", 0.1667, 0.8333, 0.2091], ["Si", 0.0, 0.0, 0.2091], ["Si", 0.1667, 0.3333, 0.2091], ["Si", 0.3333, 0.6667, 0.2091], ["Si", 0.3333, 0.1667, 0.2091], ["Si", 0.5, 0.5, 0.2091], ["Si", 0.6667, 0.8333, 0.2091], ["Si", 0.5, 1.0, 0.2091], ["Si", 0.6667, 0.3333, 0.2091], ["Si", 0.8333, 0.6667, 0.2091], ["Si", 0.8333, 0.1667, 0.2091], ["C", 0.1667, 0.6667, 0.2222], ["C", 0.3333, 0.0, 0.2222], ["C", 0.1667, 0.1667, 0.2222], ["C", 0.3333, 0.5, 0.2222], ["C", 0.5, 0.8333, 0.2222], ["C", 0.5, 0.3333, 0.2222], ["C", 0.6667, 0.6667, 0.2222], ["C", 0.8333, 0.0, 0.2222], ["C", 0.6667, 0.1667, 0.2222], ["C", 0.8333, 0.5, 0.2222], ["C", 0.0, 0.8333, 0.2222], ["C", 0.0, 0.3333, 0.2222], ["H", 0.1667, 0.6667, 0.2444], ["H", 0.3333, 0.0, 0.2444], ["H", 0.1667, 0.1667, 0.2444], ["H", 0.3333, 0.5, 0.2444], ["H", 0.5, 0.8333, 0.2444], ["H", 0.5, 0.3333, 0.2444], ["H", 0.6667, 0.6667, 0.2444], ["H", 0.8333, 0.0, 0.2444], ["H", 0.6667, 0.1667, 0.2444], ["H", 0.8333, 0.5, 0.2444], ["H", 0.0, 0.8333, 0.2444], ["H", 0.0, 0.3333, 0.2444], ["O", 0.5167, 0.1475, 0.7637], ["Sn", 0.0165, 0.5931, 0.6959], ["O", 0.7667, 0.1626, 0.7445], ["O", 0.7548, 0.4362, 0.7772], ["O", 0.4019, 0.7054, 0.7475], ["O", 0.9866, 0.9187, 0.9157], ["O", 0.2481, 0.9861, 0.7112], ["Sn", 0.2485, 0.7442, 0.8212], ["Sn", 0.4906, 0.1541, 0.94], ["O", 0.7168, 0.1267, 0.812], ["Sn", 0.1129, 0.2224, 0.7531], ["O", 0.5143, 0.4924, 0.9659], ["Sn", 0.3909, 0.688, 0.8893], ["O", 0.0363, 0.3613, 0.7574], ["Sn", 0.224, 0.1502, 0.6919], ["O", 0.1885, 0.2636, 0.8172], ["Sn", 0.1556, 0.9896, 0.9423], ["O", 0.8307, 0.1741, 0.9662], ["Sn", 0.0932, 0.8556, 0.7396], ["Sn", 0.4792, 0.6788, 0.7841], ["Sn", 0.1857, 0.4913, 0.9399], ["O", 0.4946, 0.3198, 0.9184], ["O", 0.8129, 0.8195, 0.65], ["Sn", 0.0055, 0.1308, 0.9055], ["O", 0.1679, 0.5102, 0.646], ["Sn", 0.6577, 0.7293, 0.8374], ["O", 0.3334, 0.6892, 0.6022], ["O", 0.066, 0.1323, 0.7155], ["O", 0.5286, 0.2402, 0.6557], ["O", 0.7954, 0.0014, 0.9123], ["O", 0.2147, 0.1113, 0.7604], ["O", 0.3315, 0.1475, 0.9669], ["Al", 0.4715, 0.4596, 0.731], ["O", 0.8134, 0.4705, 0.9221], ["O", 0.4737, 0.5908, 0.7051], ["O", 0.0074, 0.3202, 0.9188], ["Al", 0.8183, 0.75, 0.6846], ["O", 0.4639, 0.3067, 0.8033], ["Sn", 0.3421, 0.0883, 0.7889], ["O", 0.0095, 0.4857, 0.9646], ["O", 0.3279, 0.1735, 0.6029], ["O", 0.8345, 0.4173, 0.7053], ["O", 0.3199, 0.9774, 0.923], ["O", 0.7412, 0.6276, 0.8144], ["O", 0.6005, 0.0064, 0.8661], ["O", 0.4084, 0.3079, 0.706], ["O", 0.2831, 0.6835, 0.8569], ["O", 0.6666, 0.8353, 0.6035], ["Sn", 0.6631, 0.6259, 0.6306], ["Sn", 0.6627, 0.5039, 0.9383], ["Al", 0.0505, 0.0871, 0.8157], ["O", 0.9629, 0.7562, 0.7043], ["O", 0.5127, 0.0065, 0.6038], ["O", 0.1806, 0.5352, 0.7009], ["Sn", 0.3249, 0.5306, 0.673], ["O", 0.5071, 0.5048, 0.6038], ["Al", 0.3412, 0.8257, 0.9415], ["O", 0.8311, 0.3177, 0.6495], ["O", 0.6689, 0.3254, 0.6022], ["O", 0.9367, 0.7967, 0.7664], ["O", 0.6691, 0.8433, 0.9664], ["O", 0.5704, 0.833, 0.8166], ["O", 0.3256, 0.4914, 0.9087], ["O", 0.6542, 0.8617, 0.7635], ["O", 0.1541, 0.3223, 0.6031], ["Sn", 0.7649, 0.0664, 0.7781], ["O", 0.4718, 0.5569, 0.8186], ["O", 0.295, 0.4121, 0.7451], ["Sn", 0.8401, 0.3207, 0.9394], ["O", 0.8197, 0.6624, 0.6036], ["O", 0.581, 0.7243, 0.8738], ["O", 0.0004, 0.0127, 0.6034], ["O", 0.3291, 0.6757, 0.9656], ["Al", 0.6256, 0.4737, 0.7899], ["O", 0.1686, 0.0398, 0.6573], ["Sn", 0.3302, 0.3145, 0.8938], ["O", 0.1578, 0.8265, 0.6029], ["Sn", 0.8371, 0.9934, 0.6297], ["O", 0.1284, 0.2029, 0.8733], ["O", 0.9624, 0.0929, 0.7838], ["O", 0.0453, 0.6831, 0.8225], ["Sn", 0.5815, 0.8009, 0.7219], ["O", 0.9941, 0.9896, 0.9664], ["O", 0.2753, 0.9025, 0.763], ["Al", 0.5746, 0.9962, 0.831], ["O", 0.1459, 0.9881, 0.8119], ["O", 0.1965, 0.1828, 0.9246], ["O", 0.2701, 0.6255, 0.7925], ["O", 0.1727, 0.8327, 0.9654], ["O", 0.5879, 0.1946, 0.7114], ["O", 0.6571, 0.1589, 0.9195], ["Sn", 0.955, 0.7852, 0.8063], ["O", 0.5521, 0.5534, 0.766], ["Sn", 0.9975, 0.3409, 0.6287], ["Sn", 0.8007, 0.8383, 0.9388], ["O", 0.4872, 0.9016, 0.7072], ["O", 0.0007, 0.1689, 0.6467], ["O", 0.2824, 0.3322, 0.6612], ["O", 0.6528, 0.3157, 0.9658], ["O", 0.678, 0.666, 0.9172], ["O", 0.6426, 0.4644, 0.7262], ["O", 0.6644, 0.0044, 0.646], ["O", 0.1793, 0.3472, 0.9662], ["Sn", 0.1914, 0.1822, 0.629], ["O", 0.2262, 0.6686, 0.9182], ["O", 0.4324, 0.368, 0.8596], ["O", 0.3309, 0.8036, 0.6529], ["O", 0.0048, 0.6454, 0.6576], ["O", 0.4902, 0.8542, 0.9166], ["O", 0.0943, 0.6597, 0.7352], ["Sn", 0.1974, 0.5459, 0.7448], ["O", 0.0172, 0.5055, 0.6026], ["O", 0.8252, 0.6762, 0.9649], ["O", 0.5016, 0.6636, 0.6484], ["O", 0.4774, 0.985, 0.9656], ["O", 0.8377, 0.1654, 0.6026], ["O", 0.8838, 0.9061, 0.8289], ["Al", 0.3681, 0.3652, 0.826], ["Sn", 0.49, 0.8295, 0.6292], ["Sn", 0.1546, 0.6872, 0.63], ["O", 0.7599, 0.8404, 0.7057], ["Sn", 0.6182, 0.3655, 0.6886], ["O", 0.3978, 0.9598, 0.8181], ["Sn", 0.4329, 0.0178, 0.73], ["Sn", 0.7227, 0.3257, 0.7432], ["O", 0.6995, 0.5657, 0.6687], ["Sn", 0.6436, 0.1864, 0.632], ["Al", 0.6368, 0.0058, 0.9004]]}, "definitions": "The barrier for holes is the channel's valence edge less the insulator's, and that for electrons is the insulator's conduction edge less the channel's. By our own rule, the glass's valence edge passes over one filled level for every 20 anions, which in oxides usually puts it 0.2 to 0.7 eV under the highest, and with nitrogen can put it further. Its conduction edge passes over up to as many empty levels that are spread over fewer than ten atoms.", "run_times": ["r²SCAN and HSE06 on the channel's crystal (8 atoms): 8 s on 16 vCPUs (Intel Xeon).", "melt, quench and vibrations of the glass with PET-MAD, 6 runs (116 atoms): 1,803 to 2,078 s each on 4 vCPUs (AMD EPYC).", "r²SCAN relaxation of the glass in the DFT code, 6 runs (116 atoms): 131 to 1,586 s each on 16 vCPUs (AMD EPYC, Intel Xeon).", "levels of the glass in the DFT code, once with HSE06 and twice with dielectric-dependent PBE0, 6 runs (116 atoms): 427 to 1,094 s each on 16 vCPUs (AMD EPYC, Intel Xeon).", "melt and quench of the insulator on the channel with PET-MAD, 10 runs (296 atoms): 557 to 1,936 s each on 16 vCPUs (AMD EPYC, Intel Xeon).", "r²SCAN relaxation of the stack in the DFT code, 10 runs (392 atoms): 195 to 640 s each on 16 vCPUs (AMD EPYC, Intel Xeon)."]}